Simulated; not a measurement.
{"formula": "Gd5V2O12", "space_group": "C2", "property": "Bader charges", "method": {"name": "r²SCAN+U (U = 1 eV on V), with Bader's analysis of the density", "program": "our DFT code", "known_error": "In our tests on over 100 crystals, our DFT code's and VASP's mean charges of an element differed by 0.01 e in the median, and by about 0.3 e at most, in perchlorates, where our DFT code's match a calculation with all the electrons."}, "notes": ["Sites are numbered by element in the order of the structure's list, and are given only where an element's atoms differ by 0.05 e or more.", "A Bader charge is not an oxidation state: in a salt it's usually smaller, and in an alloy it also counts how the atoms share the space.", "Our own script averages the atoms' charges, and gives any maximum of the density on a bond between two like atoms of a non-metal or metalloid to those atoms.", "The remaining notes are on the crystal's structure and ground state.", "In our tests on oxides, the gap in r²SCAN with a U missed measured ones by 0.5 eV on average, and was about as often too wide as too narrow.", "r²SCAN+U can choose the wrong magnetic order, or give one to a crystal that really has none."], "caution": "The crystal's structure or ground state is in some doubt; see the notes after the results.", "values": {"mean_charges_e": {"Gd": 2.17, "V": 2.27, "O": -1.28}, "charges_of_unlike_sites_e": {"Gd1": 2.21, "Gd2": 2.18, "Gd3": 2.14, "V1": 2.18, "V2": 2.35, "O1": -1.26, "O2": -1.13, "O3": -1.4, "O4": -1.4, "O5": -1.24, "O6": -1.26}, "mean_basin_volumes_Å3": {"Gd": 14.6, "V": 6.6, "O": 13.9}}, "structure": {"cell": {"a": 12.258, "b": 5.861, "c": 7.372, "beta": 107.47}, "sites": [["Gd", "2a", 0, 0, 0], ["Gd", "4c", 0.1906, 0.5015, 0.3321], ["Gd", "4c", 0.1925, 0.5028, 0.8575], ["V", "2b", 0, 0.2663, 0.5], ["V", "2b", 0, 0.7929, 0.5], ["O", "4c", 0.0003, 0.5059, 0.3245], ["O", "4c", 0.0011, 0.9883, 0.6804], ["O", "4c", 0.1534, 0.2511, 0.0772], ["O", "4c", 0.1543, 0.751, 0.078], ["O", "4c", 0.1563, 0.7408, 0.5771], ["O", "4c", 0.1563, 0.2549, 0.5767]], "relaxed_in": "r²SCAN+U (U = 1 eV on V)", "starting_structure": "a guess, made by putting other elements into another crystal's structure, and relaxing or resizing it with learned potentials"}, "ground_state": {"method": "r²SCAN+U", "program": "our DFT code", "energy_above_hull_meV_per_atom": 8, "magnetic_order": "ferrimagnetic", "kind_of_order_is_decided_in_this_method": false}, "notes_on_the_results": {"notes": ["The remaining notes are on the crystal's structure and ground state.", "The magnetic order is undecided, since the lowest states are too close to rank with confidence."]}, "run_times": {"this_property": ["Our DFT code, r²SCAN+U single point with Bader charges (19 atoms, 180 k-points, spin-polarised): 3.4 min on 16 vCPUs (Intel Xeon)."]}}